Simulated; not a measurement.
{"formula": "SrCa14La", "space_group": "P4/mmm", "property": "magnetic ground state among collinear orders", "method": {"name": "r²SCAN", "program": "dft", "known_error": "On metals with no moment on V to Ni or in an f shell in our tests, it told rightly whether a magnet has a net moment or is an antiferromagnet in 4 of 7, gave moments to 7 of 18 that have no magnetic order, and made weak magnets' moments several times too large. Its competing phases and elements may have used any of our builds. Put on one zero, their energies agreed within 0.13 meV per atom in nine of ten, but about one magnetic run in fifty ended in another state."}, "notes": ["The moments are spins alone, and a site's is that within a sphere whose radius is about 0.4 of its atom's shortest bond.", "A label such as Ca4 counts that element's sites, in the structure's order.", "r²SCAN can give a metal moments that are too large, or that the real one lacks, and can choose the wrong order."], "caution": "Some of these results are doubtful; see the notes after them.", "values": {"magnetic_order": "antiferromagnetic", "kind_of_order_is_decided_in_this_method": false, "net_moment_μB_per_formula_unit": 0.0, "site_moments_μB": {"Sr": [0.1, -0.1, 0.0], "Ca4": [0.1, -0.1, 0.06, -0.06, 0.0], "Ca5": [0.04, -0.04], "La": [0.8, -0.8]}}, "structure": {"cell": {"a": 7.893, "c": 11.253}, "sites": [["Sr", "1a", 0, 0, 0], ["Ca", "1b", 0, 0, 0.5], ["Ca", "1d", 0.5, 0.5, 0.5], ["Ca", "2e", 0, 0.5, 0.5], ["Ca", "2f", 0, 0.5, 0], ["Ca", "8r", 0.2546, 0.2546, 0.2515], ["La", "1c", 0.5, 0.5, 0]], "relaxed_in": "r²SCAN", "starting_structure": "a calculated one from the Alexandria database"}, "ground_state": {"method": "r²SCAN", "program": "dft", "energy_above_hull_meV_per_atom": 21}, "notes_on_the_results": {"notes": ["By their coarse meshes of k-points, the list's energies can be several meV off.", "The magnetic order is undecided, since the orders that were compared may have ended in different structures or states. The values are for the one that ends lowest. Spins are opposed in 1/4 of the La–La pairs at 7.89 Å and in half at 11.16 Å. The spins form (102) layers 4.6 Å apart, two up and two down. With its spins parallel, the net moment is 2.69 μB per formula unit, which counts the spin outside the spheres too.", "This is the lowest state found from eight collinear starts. The list's distances and energies, per La, are from rougher runs with fewer k-points, on the structure relaxed from parallel spins. With the two compared states relaxed and with the full k-points, this state lies 24 meV per La below parallel spins. The list leaves out further states, from +60 up.", "In its magnetic order, a distortion shifts atoms by up to 0.06 Å, which is averaged out in the structure that is given.", "The spins lie far apart for so large a coupling. So the final difference probably comes from a distortion or a state that only one of the orders reached."]}}